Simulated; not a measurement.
{"film": "amorphous In–Ga–Zn oxide (In:Ga:Zn = 1:1:2)", "defect": "an oxygen vacancy", "method": "Plane-wave PAW DFT in VASP 6.6.1, with the potentials In_d, Ga_d_GW, Zn, O and H, at 450 eV, in a periodic amorphous cell of about 72 metal atoms, made self-consistent at the one k-point (¼, ¼, ¼). Each run begins with a rough one in PBEsol, which in a charged cell gives a BRMIX warning, as it starts from neutral atoms. Every run is a single point at a structure that r²SCAN relaxed in our DFT code, in a cell that a learned potential had quenched. A defect's structure is a minimum from a search about one site. It needn't be the lowest there, nor its charge the stable one. The cell has one defect for about 100 O, and a uniform background cancels any charge. Its O are matched to the perfect film's by the least movement, which also names any vacant site, and a distance from the defect is from the nearest of that site and its H. r²SCAN and LAK are meta-GGAs, and HSE06 is a screened hybrid. A quadrupole coupling, as NMR sees it, is C_Q = eQV_zz/h, where V_zz is the largest principal value in size of the electric field gradient at the nucleus, with the atoms at rest and no spin. η is that tensor's asymmetry, from 0 to 1, and near 1 the sign of C_Q means little. Q is 2.85783 for ²H, −25.58 for ¹⁷O, 772 for ¹¹⁵In, 107 for ⁷¹Ga and 122 for ⁶⁷Zn, in mb (Pyykkö, Mol. Phys. 116, 1328, 2018), the last good to 8%. The cores are frozen, so their polarisation is left out. The atoms described are any H, any hydroxyl's O, the nearest metal to any H on metal and, where electrons are trapped, the nearby metal or pair of metals whose spheres gain most s electrons in r²SCAN. Beside an H, those must also match the metals that hold the electrons in our DFT code. If that leaves no O or no metal, the most changed one is added, which is that within 4 Å whose 1s level the defect moves most, up or down. In, Ga and Zn count as bonded to O within 2.65, 2.35 and 2.5 Å, and to H within 2.45, 2.2 and 2.25, and H to O within 1.3.", "film's_making": "The film is modelled by 8 cubic, periodic and stoichiometric cells of 162 atoms, with no surface and no hydrogen of their own. A learned potential cooled each from a melt, at 30 K/ps from 1,900 to 700 K, at no pressure. Most compositions were cooled more slowly, but those like this one then tend to crystallise. r²SCAN relaxed the cells to zero pressure, though a cube keeps a shear stress of about 1 GPa, and aged them: it put a vacancy (neutral, and +2) or a proton at each O, or a hydride beside each metal atom, relaxed, undid that and relaxed again, and kept any form that was over 0.04 eV lower with no O–O or metal–metal bond. A wider search can still find lower ones. A sputtered or ALD film isn't made so, and its structure may differ.", "known_errors": "Against PySCF's r²SCAN with all electrons in 11 small molecules, the gradients at In, Ga and Zn were on average 10 to 12% too small with the usual potentials, and 2 to 4% with semicore ones, which free the next s and p shells. With either they were about 4% too small at O, and 3% too large at H. In four cells of amorphous InGaZnO₄, semicore potentials raised In's by 10%, Ga's by 9% and Zn's by 4%. No value here is corrected for that. In five defects' cells with the usual potentials, a cutoff of 600 eV or four k-points moved an element's in r²SCAN by under 1% on average. No larger cell was tried, and no second code has repeated a film.", "lab_check": "Against seven measured couplings of Zn, Ga and O in crystalline oxides and hydroxides, r²SCAN's median miss was 20%, which misses our bar of 15%, LAK's 20% and HSE06's 18%. r²SCAN's were 20 to 26% too small at three Ga, 43% at the one Zn, and up to 17% too large at three O. With semicore potentials, which we tried afterwards, its median miss was 18%. We found none at In or H, or in a film.", "series": "Quadrupole couplings: oxygen vacancies in amorphous In–Ga–Zn oxide (In:Ga:Zn = 1:1:2)", "cell": {"name": "cell 3, site 109, from a later search", "atoms_with_no_defect": "In18 Ga18 Zn36 O90", "side_Å": 12.61, "film's_density_g/cm³": 5.67}, "charge": "+2", "metals_about_the_vacant_site_in_the_perfect_film": "In2Zn2", "atoms_within_4_Å_of_the_defect_or_described_below,_by_their_numbers_in_this_cell,_xyz_in_Å": "the vacant site: 0.00 0.00 0.00; O 116: 1.16 -0.41 1.32; Zn 63: 1.74 0.49 -0.37; O 158: 0.76 -1.10 -1.47; In 7: -0.18 1.13 1.95; In 16: -1.53 -0.51 -1.70; O 135: -1.43 1.61 -1.47; Zn 50: 0.51 -2.18 1.60; O 157: 1.34 2.30 1.04; O 124: 1.55 1.47 -2.12; O 147: -3.00 -0.35 0.23; O 143: -1.60 -0.10 2.91; Ga 22: 0.07 2.50 -2.19; Ga 29: 1.22 -2.87 -1.23; O 153: -1.81 2.49 1.39; O 74: 0.16 -3.38 0.27; Zn 61: 1.53 -0.26 -3.14; Zn 65: -2.63 -1.45 1.93; O 127: -1.78 -2.61 -1.68; O 160: 3.64 -0.02 -0.32; O 125: -0.60 -0.25 -3.68; Zn 42: -3.43 1.41 0.95; O 128: 1.06 1.09 3.66", "nuclei": [{"nucleus": "¹⁷O of atom 74", "is": "the most changed O within 4 Å", "neighbours_(and_how_many_O_each_metal_has)": "Zn at 1.83 Å (3 O), Ga at 1.86 Å (4 O), Ga at 1.91 Å (4 O)", "from_the_defect_Å": 3.4, "in_the_perfect_film": "Ga at 1.82 Å (4 O), Zn at 1.89 Å (4 O), Zn at 2.03 Å (4 O)", "moved_from_there_Å": 0.32, "in_the_perfect_film_in_r²SCAN": {"C_Q_MHz": 5.12, "η": 0.52}, "C_Q_MHz": {"r²SCAN": 3.08, "LAK": 2.94, "HSE06": 3.17}, "η": {"r²SCAN": 0.43, "LAK": 0.43, "HSE06": 0.42}}, {"nucleus": "⁶⁷Zn of atom 50", "is": "the most changed metal within 4 Å", "neighbours": "O at 1.83, 1.90 and 1.92 Å; nearest metal Zn at 2.84 Å", "from_the_defect_Å": 2.75, "in_the_perfect_film": "O at 1.89, 1.92, 1.98 and 2.00 Å; nearest metal Zn at 2.84 Å", "moved_from_there_Å": 1.66, "in_the_perfect_film_in_r²SCAN": {"C_Q_MHz": 14.8, "η": 0.95}, "C_Q_MHz": {"r²SCAN": 56.2, "LAK": 57.1, "HSE06": 56.9}, "η": {"r²SCAN": 0.43, "LAK": 0.42, "HSE06": 0.47}}], "other_atoms_within_4_Å": {"columns": "the atom (and its neighbours), its distance from the defect in Å, C_Q in MHz in the perfect film in r²SCAN, the same here in r²SCAN, LAK and HSE06, and η here in r²SCAN", "rows": ["O 116 (In2Zn2, was In2Zn) 1.81 4.65 2.53 2.52 2.52 0.91", "Zn 63 (5 O, was 4 O) 1.85 24.6 -17.5 -17.9 -18.2 0.73", "O 158 (InGaZn2, was GaZn2) 1.99 4.16 -3.89 -3.82 -3.99 0.84", "In 7 (5 O) 2.26 180 247 245 260 0.56", "In 16 (6 O) 2.34 -189 -247 -246 -260 0.78", "O 135 (InGaZn) 2.61 3.90 4.35 4.09 4.51 0.34", "O 157 (In3Zn) 2.86 -1.46 -2.24 -2.07 -2.39 0.76", "O 124 (GaZn2) 3.01 -3.35 3.55 3.33 3.67 0.95", "O 147 (In2Zn2) 3.03 -2.29 -2.64 -2.63 -2.76 0.62", "O 143 (InZn3) 3.32 1.17 1.25 1.14 1.35 0.50", "Ga 22 (4 O) 3.32 16.4 -15.9 -15.9 -16.8 0.50", "Ga 29 (4 O) 3.35 19.8 19.0 19.1 19.9 0.91", "O 153 (In2GaZn) 3.38 2.15 -2.23 -2.13 -2.32 0.80", "Zn 61 (5 O) 3.50 14.8 -24.9 -25.5 -26.0 0.83", "Zn 65 (5 O) 3.57 -26.0 24.1 24.6 24.2 0.78", "O 127 (In2Ga) 3.57 3.29 -3.33 -3.18 -3.46 0.66", "O 160 (InGaZn2, was GaZn2) 3.65 4.83 -1.53 -1.43 -1.60 0.32", "O 125 (InGaZn2) 3.74 3.43 3.67 -3.54 3.77 0.97", "Zn 42 (4 O) 3.83 -5.7 6.4 6.5 6.5 0.82", "O 128 (In4) 3.96 -1.90 1.03 0.93 1.12 0.31"]}, "run_times": ["r²SCAN ground state, with core levels and field gradients, in VASP, 2 runs (161 to 162 atoms): 491 to 555 s each on 16 vCPUs (AMD EPYC, Intel Xeon).", "LAK ground state, with core levels and field gradients, in VASP (161 atoms): 851 s on 16 vCPUs (Intel Xeon).", "HSE06 ground state, with core levels and field gradients, in VASP (161 atoms): 3,562 s on 16 vCPUs (Intel Xeon)."]}